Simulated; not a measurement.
{"formula": "La2Pt6Si", "space_group": "C2/m", "property": "Bader charges", "method": {"name": "r²SCAN, with Bader's analysis of the density", "program": "our DFT code", "known_error": "In our tests on over 100 crystals, our DFT code's and VASP's mean charges of an element differed by 0.01 e in the median, and by about 0.3 e at most, in perchlorates, where our DFT code's match a calculation with all the electrons."}, "notes": ["A Bader charge is not an oxidation state: in a salt it's usually smaller, and in an alloy it also counts how the atoms share the space.", "Our own script averages the atoms' charges, and gives any maximum of the density on a bond between two like atoms of a non-metal or metalloid to those atoms.", "Electrons between the atoms, as in an electride, count as an atom's unless the density has a maximum there.", "The values leave out spin–orbit coupling."], "structure": {"cell": {"a": 9.865, "b": 5.707, "c": 6.207, "beta": 104.54}, "sites": [["La", "4i", 0.3607, 0, 0.1573], ["Pt", "4i", 0.1183, 0, 0.6997], ["Pt", "8j", 0.1365, 0.2518, 0.3065], ["Si", "2a", 0, 0, 0]], "relaxed_in": "r²SCAN", "starting_structure": "a calculated one from the Alexandria database"}, "values": {"mean_charges_e": {"La": 1.66, "Pt": -0.76, "Si": 1.25}, "mean_basin_volumes_Å3": {"La": 18.8, "Pt": 20.3, "Si": 9.7}}, "ground_state": {"method": "r²SCAN", "program": "our DFT code", "energy_above_hull_meV_per_atom": 43, "magnetic_order": "none"}, "run_times": {"this_property": ["Our DFT code, r²SCAN single point with Bader charges (9 atoms, 540 k-points): 12 s on 16 vCPUs (AMD EPYC)."]}}